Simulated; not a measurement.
{"formula": "K2CaMgBr6", "space_group": "P2_1/c", "property": "relaxed structure and formation energy", "method": {"name": "r²SCAN+rVV10", "program": "dft"}, "notes": ["A learned potential took the relaxation's first steps, and DFT finished it. No distortion of lower symmetry was looked for, except any that an order of spins or orbitals brings, so the crystal may be unstable against one.", "The hull is built from a list of measured and predicted phases of these elements, in the same method. Most of those were relaxed by a learned potential and then loosely by DFT, which in a few left the potential's cell as it was.", "A label such as Br1 counts that element's sites, in the structure's order.", "The formation energy is relative to bcc K, fcc Ca, hcp Mg and solid Br₂.", "Our list of phases has no other structure of this formula, so none was compared.", "The gap of a halide in r²SCAN+rVV10 is typically 25 to 35% too narrow, by our tests."], "values": {"formation_energy_eV_per_atom": -2.005, "energy_above_hull_meV_per_atom": 17, "cohesive_energy_eV_per_atom": 3.48, "band_gap_eV": 5.2, "gap_is_direct": true, "least_direct_gap_eV": 5.2, "density_g_per_cm3": 3.41, "volume_Å3_per_atom": 30.28, "magnetic_order": "none", "dimensions_of_bonding": 3, "is_polar": false, "nearest_neighbours_Å": {"Mg–Br": 2.66, "Ca–Br": 2.86, "K–Br": 3.25}, "neighbours": {"K": "8 Br at 3.25 to 3.70 Å [1 more Br at 4.25 Å]", "Ca": "6 Br (2 at 2.86, 2 at 2.87 and 2 at 2.88 Å) [CaBr₆ octahedron]", "Mg": "6 Br (2 at 2.66, 2 at 2.68 and 2 at 2.69 Å) [MgBr₆ octahedron]", "Br1": "1 Mg at 2.66 Å, 1 Ca at 2.86 Å and 2 K at 3.25 and 3.26 Å", "Br2": "1 Mg at 2.68 Å, 1 Ca at 2.88 Å and 3 K (1 at 3.25, 1 at 3.45 and 1 at 3.70 Å)", "Br3": "1 Mg at 2.69 Å, 1 Ca at 2.87 Å and 3 K (1 at 3.27, 1 at 3.47 and 1 at 3.64 Å)"}, "lowest_mixture_of_other_formulas": [{"formula": "KCaBr3", "space_group": "Cmcm", "share_of_atoms": 0.5, "formation_energy_eV_per_atom": -2.205, "structure_is_from": "the Materials Project"}, {"formula": "KMgBr3", "space_group": "Pnma", "share_of_atoms": 0.5, "formation_energy_eV_per_atom": -1.839, "structure_is_from": "Alexandria"}], "energy_above_that_mixture_meV_per_atom": 17}, "structure": {"cell": {"a": 7.342, "b": 7.746, "c": 12.91, "beta": 124.43}, "sites": [["K", "4e", 0.2791, 0.0786, 0.7519], ["Ca", "2a", 0, 0, 0], ["Mg", "2d", 0.5, 0, 0.5], ["Br", "4e", 0.163, 0.018, 0.2597], ["Br", "4e", 0.2476, 0.6873, 0.0475], ["Br", "4e", 0.3659, 0.2054, 0.0481]], "relaxed_in": "r²SCAN+rVV10", "before_relaxation": {"source": "a calculated one from the Alexandria database", "space_group": "P2_1/c", "cell": {"a": 7.563, "b": 7.841, "c": 13.204, "beta": 124.74}, "sites": [["K", "4e", 0.2727, 0.0674, 0.7515], ["Ca", "2a", 0, 0, 0], ["Mg", "2d", 0.5, 0, 0.5], ["Br", "4e", 0.1697, 0.0189, 0.2596], ["Br", "4e", 0.2544, 0.6936, 0.0451], ["Br", "4e", 0.3557, 0.2113, 0.0463]]}}, "notes_on_the_results": {"notes": ["Through its 6 Br, Ca shares corners with 6 Mg. Through its 6 Br, Mg shares corners with 6 Ca. That count leaves out K.", "No moments survive from a start with parallel spins.", "The band gap is direct, at Γ."], "on_the_method": {"known_error": "On compounds with a large volume per atom in our tests, it missed measured formation enthalpies by 0.06 eV per atom and volumes by 1.7% on average. Its competing phases and elements may have used any of our builds. Put on one zero, their energies agreed within 0.13 meV per atom in nine of ten, but about one magnetic run in fifty ended in another state."}}, "run_times": {"relaxation_and_ground_state": ["The learned potential PET-MAD, first guess at the structure, which DFT may not use (20 atoms): 12 s on 4 vCPUs (AMD EPYC).", "r²SCAN+rVV10 single point, 2 runs (20 atoms): 6 s (72 k-points) and 7 s (18 k-points, spin-polarised) on 16 vCPUs (AMD EPYC).", "r²SCAN+rVV10 relaxation (20 atoms, 18 k-points, 5 steps): 14 s on 16 vCPUs (Intel Xeon).", "r²SCAN+rVV10 single point with band energies, 2 runs (20 atoms, 18 k-points): 23 s (bands at 25 k-points) and 24 s (bands at 53 k-points) on 16 vCPUs.", "Together these used 21 vCPU-minutes."]}}